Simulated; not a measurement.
{"formula": "MnGeO", "space_group": "Imm2", "property": "electric field gradients and quadrupole couplings", "method": {"name": "r²SCAN", "program": "dft", "known_error": "In our tests on 74 crystals, none a known magnet or with a U, 83 quadrupole couplings lay typically 10% from the measured ones, but small ones can be far off, and in four salts with nearly degenerate d orbitals Fe's Mössbauer splittings were mostly 1.6 to 3 times too large."}, "notes": ["The gradients are for atoms at rest. Vzz is the tensor's principal value of largest size. A coupling is the size of eQVzz/h, for the isotope's tabulated quadrupole moment Q (Stone, IAEA, INDC(NDS)-0833, 2021). A site's number counts its element's sites in the structure's order.", "The gradients are those of the magnetic state, whose order, uneven filling of the orbitals or slight distortion can give a site a gradient or an asymmetry that the structure's symmetry forbids. Where it makes a site's atoms differ, the largest is given. An NQR line leaves out the hyperfine field of that order, which would split it.", "The remaining notes are on the crystal's structure and ground state.", "Without a U, r²SCAN can turn an insulating oxide or halide with moments into a metal.", "r²SCAN can give a metal moments that are too large, or that the real one lacks, and can choose the wrong order.", "r²SCAN's large moments on Mn made several metals' volumes over 5% too large in our tests."], "caution": "Some of these results are doubtful; see the notes after them.", "values": {"sites": {"Mn1": {"Vzz_1e21_V_per_m2": 4.23, "asymmetry": 0.41, "Vzz_axis": "along c", "isotope": "55Mn", "quadrupole_coupling_size_MHz": 33.8, "highest_NQR_line_MHz": 9.82}, "Mn2": {"Vzz_1e21_V_per_m2": -5.76, "asymmetry": 0.16, "Vzz_axis": "along b (towards a neighbouring O)", "isotope": "55Mn", "quadrupole_coupling_size_MHz": 45.9, "highest_NQR_line_MHz": 13.7}, "Ge1": {"Vzz_1e21_V_per_m2": 10.4, "asymmetry": 0.43, "isotope": "73Ge", "quadrupole_coupling_size_MHz": 49.4, "highest_NQR_line_MHz": 8.1}, "Ge2": {"Vzz_1e21_V_per_m2": -13.9, "asymmetry": 0.07, "isotope": "73Ge", "quadrupole_coupling_size_MHz": 66.1, "highest_NQR_line_MHz": 11.0}, "O1": {"Vzz_1e21_V_per_m2": -5.29, "asymmetry": 0.65, "isotope": "17O", "quadrupole_coupling_size_MHz": 3.27, "highest_NQR_line_MHz": 0.918}, "O2": {"Vzz_1e21_V_per_m2": 2.22, "asymmetry": 0.95, "isotope": "17O", "quadrupole_coupling_size_MHz": 1.38, "highest_NQR_line_MHz": 0.367}}}, "structure": {"cell": {"a": 3.402, "b": 4.097, "c": 12.266}, "sites": [["Mn", "2a", 0, 0, 0], ["Mn", "2a", 0, 0, 0.3804], ["Ge", "2b", 0, 0.5, 0.1645], ["Ge", "2b", 0, 0.5, 0.6997], ["O", "2b", 0, 0.5, 0.0008], ["O", "2b", 0, 0.5, 0.4076]], "relaxed_in": "r²SCAN", "starting_structure": "a calculated one from the Alexandria database"}, "ground_state": {"method": "r²SCAN", "program": "dft", "energy_above_hull_meV_per_atom": 281, "magnetic_order": "antiferromagnetic"}, "notes_on_the_results": {"notes": ["By Löwdin's projections, Mn1's d orbitals hold 5.29 electrons, and dxy + dx²−y² − (dxz + dyz)/2 − dz² is −0.05, with z along the axis of Vzz; Mn2's d orbitals hold 5.28 electrons, and dxy + dx²−y² − (dxz + dyz)/2 − dz² is +0.03, with z along the axis of Vzz. These counts move charge from anions to cations, so they compare only between sites with like neighbours, and to about 0.03 electron. A positive imbalance makes Vzz more positive, but uneven p orbitals, which aren't counted, often outweigh it.", "At Ge1, Ge2, O1 and O2, a coarser mesh of k-points may change the gradient by up to a quarter, or by 0.04 × 10²¹ V/m² where it is small.", "Where the asymmetry is near 1, Vzz's sign and axis say little.", "The remaining notes are on the crystal's structure and ground state.", "In its magnetic order, a distortion strains the crystal by up to 1.0% and shifts atoms by up to 0.06 Å, which is averaged out in the structure that is given."]}, "run_times": {"this_property": ["r²SCAN single point with electric field gradients, 2 runs (12 atoms, spin-polarised): 39 s (560 k-points) and 72 s (1,120 k-points) on 16 vCPUs (AMD EPYC).", "r²SCAN single point (12 atoms, 576 k-points, spin-polarised): 51 s on 16 vCPUs (AMD EPYC).", "Together these used 43 vCPU-minutes."]}}